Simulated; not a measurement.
{"formula": "Sr2ScGeSe5", "space_group": "Cmc2_1", "property": "band gap", "method": {"name": "HSE06, without phonons or spin–orbit coupling", "program": "dft", "known_error": "In our tests HSE06 closed several narrow gaps, of up to 0.3 eV, and an optical one of 0.75 eV. A zero can also be false where the real crystal has a lower symmetry."}, "notes": ["The calculation keeps the crystal's symmetry, so it could miss a gap that needs orbitals or charges to order, or atoms to pair."], "structure": {"cell": {"a": 4.291, "b": 17.792, "c": 12.308}, "sites": [["Sr", "4a", 0, 0.1192, 0], ["Sr", "4a", 0, 0.1266, 0.3641], ["Sc", "4a", 0, 0.2088, 0.6592], ["Ge", "4a", 0, 0.4421, 0.2416], ["Se", "4a", 0, 0.0486, 0.6494], ["Se", "4a", 0, 0.2945, 0.0205], ["Se", "4a", 0, 0.3116, 0.3119], ["Se", "4a", 0, 0.3538, 0.6794], ["Se", "4a", 0, 0.4988, 0.9154]], "relaxed_in": "r²SCAN+rVV10", "starting_structure": "a calculated one from the Alexandria database"}, "values": {"band_gap_eV": 0.0}, "ground_state": {"method": "r²SCAN+rVV10", "program": "dft", "energy_above_hull_meV_per_atom": 58, "band_gap_eV": 0.0, "magnetic_order": "none"}, "run_times": {"this_property": ["HSE06 single point with band energies (18 atoms, 60 k-points, bands at 8 k-points): 57 s on 32 vCPUs (AMD EPYC)."]}}